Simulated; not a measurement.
{"formula": "ZrRuAl", "space_group": "Pnma", "property": "plasma frequency and Fermi velocity", "method": {"name": "r²SCAN", "program": "The DFT code and BoltzTraP2 26.3.1", "known_error": "In our tests on 28 metals, its plasma frequencies missed the measured ones by 13% in the median and were mostly too high, most of all in the magnets Fe and FeSn, at 1.7 and 2.6 times the measured."}, "notes": ["BoltzTraP2 interpolated the bands from 1190 irreducible k-points. The sums over the Fermi surface are at 300 K, without spin–orbit coupling. The plasma frequency is Drude's, unscreened. All electrons are taken to have one mean free path λ, which isn't calculated. Correlations that make electrons heavier are left out."], "structure": {"cell": {"a": 6.315, "b": 4.215, "c": 7.689}, "sites": [["Zr", "4c", 0.033, 0.25, 0.1767], ["Ru", "4c", 0.2471, 0.25, 0.8749], ["Al", "4c", 0.1427, 0.25, 0.5545]], "relaxed_in": "r²SCAN", "starting_structure": "a calculated one from the Alexandria database"}, "values": {"plasma_frequency_eV": 3.45, "rms_fermi_velocity_1e5_m_per_s": 3.6, "resistivity_times_mean_free_path_1e-16_ohm_m2": 16.4, "lowest_plasma_frequency_eV": 1.97, "highest_plasma_frequency_eV": 4.57, "resistivity_times_mean_free_path_along_best_axis_1e-16_ohm_m2": 9.94, "resistivity_times_mean_free_path_along_worst_axis_1e-16_ohm_m2": 43.4}, "ground_state": {"method": "r²SCAN", "program": "dft", "energy_above_hull_meV_per_atom": 79, "magnetic_order": "none"}, "notes_on_the_results": {"notes": ["The plasma frequency is 4.57 eV along b, 3.31 along a and 1.97 along c, with a root mean square of 3.45. On their own k-mesh, these sums have 0.60 states per eV and atom at the Fermi level.", "The resistivity times λ is 9.94 × 10⁻¹⁶ Ω m² along b, 17.0 along a and 43.4 along c, with a harmonic mean of 16.4."]}, "run_times": {"this_property": ["r²SCAN single point with band energies, 7 runs (12 atoms, 224 k-points): from 12 s (bands at 75 k-points) to 46 s (bands at 1,190 k-points) on 16 vCPUs (Intel Xeon), summing to 3.1 min.", "BoltzTraP2, band interpolation and Boltzmann transport, 4 runs (12 atoms, 6 bands): from 2 s (75 irreducible k-points) to 9 s (1,190 irreducible k-points) on 4 vCPUs (AMD EPYC), summing to 18 s.", "Together these used 52 vCPU-minutes."]}}